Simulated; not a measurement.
{"formula": "Sr2YSbO6", "space_group": "P2_1/c", "property": "Bader charges", "method": {"name": "r²SCAN, with Bader's analysis of the density", "program": "our DFT code", "known_error": "In our tests on over 100 crystals, our DFT code's and VASP's mean charges of an element differed by 0.01 e in the median, and by about 0.3 e at most, in perchlorates, where our DFT code's match a calculation with all the electrons."}, "notes": ["A Bader charge is not an oxidation state: in a salt it's usually smaller, and in an alloy it also counts how the atoms share the space.", "Our own script averages the atoms' charges, and gives any maximum of the density on a bond between two like atoms of a non-metal or metalloid to those atoms.", "The values leave out spin–orbit coupling.", "The remaining notes are on the crystal's structure and ground state.", "The gap in r²SCAN is typically 20 to 30% too narrow, by our tests."], "caution": "The crystal's structure or ground state is in some doubt; see the notes after the results.", "values": {"mean_charges_e": {"Sr": 1.62, "Y": 2.22, "Sb": 3.05, "O": -1.42}, "mean_basin_volumes_Å3": {"Sr": 16.6, "Y": 11.9, "Sb": 8.8, "O": 14.4}}, "structure": {"cell": {"a": 5.814, "b": 5.865, "c": 10.07, "beta": 125.03}, "sites": [["Sr", "4e", 0.2581, 0.0331, 0.7504], ["Y", "2a", 0, 0, 0], ["Sb", "2d", 0.5, 0, 0.5], ["O", "4e", 0.1894, 0.0203, 0.2651], ["O", "4e", 0.2676, 0.7001, 0.0389], ["O", "4e", 0.3444, 0.2275, 0.0414]], "relaxed_in": "r²SCAN", "starting_structure": "a calculated one from the Materials Project"}, "ground_state": {"method": "r²SCAN", "program": "our DFT code", "energy_above_hull_meV_per_atom": 0, "magnetic_order": "none"}, "notes_on_the_results": {"notes": ["The remaining notes are on the crystal's structure and ground state.", "Learned potentials relaxed some other structures of this formula and put them higher, and DFT didn't calculate them, so one may still be lower."]}, "run_times": {"this_property": ["Our DFT code, r²SCAN single point with Bader charges (20 atoms, 150 k-points): 12 s on 16 vCPUs (Intel Xeon)."]}}